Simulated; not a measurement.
{"formula": "ZnGaPS", "space_group": "R3m", "property": "phonon spectrum", "method": {"name": "harmonic phonons by finite displacements in r²SCAN", "program": "The DFT code for the forces and phonopy 4.13 for the interpolation, with our own scripts for the force constants and sums", "known_error": "In our tests of r²SCAN on insulators without moments, the highest optical frequency at Γ, without any longitudinal shift, was typically 1.3% from the measured one (91 crystals) and the entropy at 298 K 1.2% (62), with nine in ten within about 6 and 4%, but one soft polar mode was 30% too low."}, "notes": ["The force constants are from frozen waves at 8 distinct wavevectors, on a superlattice that is at least 15 Å across.", "The LO–TO splitting is from Born charges and ε∞ found by perturbation theory with r²SCAN.", "The optical frequencies at Γ are without the shift of the longitudinal modes.", "The sums over the modes are given whether or not the crystal survives to each temperature, and leave out anharmonicity and thermal expansion.", "An instability between the calculated wavevectors could be missed, as could a weak one to a uniform strain.", "The Debye temperature is that of a Debye spectrum with the same mean frequency, and can lie far from the usual one, which rests on the sound waves.", "The dispersion's lines are in the reciprocal axes of the conventional cell, and run from Γ up to the wave that doubles the primitive cell. A point with * is interpolated, which is least sure for the lowest branches, and can make a real mode imaginary. At ζ = 0 the longitudinal modes have their shift for that direction.", "Wavevectors q are in the reciprocal axes of the conventional cell.", "The remaining notes are on the crystal's structure and ground state.", "The gap in r²SCAN is typically 20 to 30% too narrow, by our tests."], "values": {"has_imaginary_modes": false, "highest_frequency_cm-1": 406, "optical_frequencies_at_gamma_cm-1": [78, 78, 212, 258, 258, 308, 361, 375, 375], "highest_longitudinal_frequency_at_gamma_cm-1": 403, "frequencies_at_zone_boundary_cm-1": {"q = (0, 0, 3/2)": [63, 63, 64, 64, 146, 157, 258, 258, 355, 372, 375, 375], "q = (0, 1/2, 1)": [77, 79, 101, 101, 201, 245, 275, 304, 312, 350, 374, 381], "q = (1/2, 0, 1/2)": [90, 101, 120, 125, 178, 220, 275, 310, 317, 354, 373, 387]}, "dispersion_cm-1": {"(ζ, 0, 0)": {"ζ = 0": [0, 0, 0, 78, 78, 213, 258, 281, 308, 361, 375, 403], "ζ = 3/8*": [80, 94, 103, 125, 175, 219, 273, 306, 314, 352, 373, 392], "ζ = 3/4": [82, 84, 93, 122, 153, 186, 267, 292, 324, 356, 372, 396], "ζ = 9/8*": [52, 75, 82, 96, 118, 181, 261, 272, 338, 363, 374, 389], "ζ = 3/2": [77, 79, 101, 101, 201, 245, 275, 304, 312, 350, 374, 381]}, "(ζ, ζ, 0)": {"ζ = 0": [0, 0, 0, 78, 78, 213, 258, 281, 308, 361, 375, 403], "ζ = 1/6*": [65, 94, 111, 124, 148, 202, 273, 298, 312, 353, 373, 397], "ζ = 1/4": [87, 111, 123, 139, 174, 212, 284, 303, 312, 350, 363, 401], "ζ = 1/3*": [96, 109, 118, 141, 185, 218, 291, 304, 312, 349, 353, 406], "ζ = 1/2": [77, 79, 101, 101, 201, 245, 275, 304, 312, 350, 374, 381]}, "(0, 0, ζ)": {"ζ = 0": [0, 0, 0, 78, 78, 214, 258, 258, 353, 373, 375, 375], "ζ = 3/8*": [19, 19, 43, 77, 77, 209, 258, 258, 354, 373, 375, 375], "ζ = 3/4*": [37, 37, 76, 76, 84, 197, 258, 258, 355, 373, 375, 375], "ζ = 9/8*": [52, 52, 71, 71, 120, 177, 258, 258, 355, 372, 375, 375], "ζ = 3/2": [63, 63, 64, 64, 146, 157, 258, 258, 355, 372, 375, 375]}}, "density_of_states": {"bin_width_cm-1": 25, "percent_of_modes": [0, 1, 3, 13, 14, 4, 3, 6, 5, 1, 5, 7, 12, 3, 15, 7, 1]}, "mean_frequency_cm-1": 231, "mean_frequency_by_element_cm-1": {"Zn": 147, "Ga": 183, "P": 324, "S": 271}, "debye_temperature_of_the_mean_frequency_K": 443, "widest_gap_cm-1": 13, "branch_groups": [{"branches": 6, "range_cm-1": [0, 245], "kinetic_energy_percent": {"Zn": 43, "Ga": 40}}, {"branches": 6, "range_cm-1": [258, 406], "kinetic_energy_percent": {"S": 42, "P": 41}}], "zero_point_energy_meV_per_atom": 43.0, "vibrational_free_energy_meV_per_atom": {"50 K": 43, "100 K": 40, "200 K": 26, "298 K": 2, "600 K": -113, "1000 K": -322}, "vibrational_entropy_J_per_K_mol_atoms": {"50 K": 2.4, "100 K": 8.2, "200 K": 19.2, "298 K": 27.5, "600 K": 43.8, "1000 K": 56.3}, "isochoric_heat_capacity_J_per_K_mol_atoms": {"50 K": 5.2, "100 K": 11.9, "200 K": 19.4, "298 K": 22.1, "600 K": 24.2, "1000 K": 24.7}, "isochoric_specific_heat_at_298_K_J_per_g_K": 0.446, "mean_on_site_force_constant_N_per_m": {"Zn": 105, "Ga": 178, "P": 210, "S": 149}, "rms_displacement_along_one_axis_at_298_K_Å": {"Zn": 0.1, "Ga": 0.086, "P": 0.081, "S": 0.086}, "rms_displacement_along_one_axis_at_0_K_Å": {"Zn": 0.047, "Ga": 0.042, "P": 0.047, "S": 0.049}, "rms_displacement_by_axis_at_298_K_Å": {"Zn": {"c": 0.094, "perpendicular to c": 0.103}, "Ga": {"c": 0.09, "perpendicular to c": 0.084}, "P": {"c": 0.084, "perpendicular to c": 0.08}, "S": {"c": 0.083, "perpendicular to c": 0.088}}}, "structure": {"cell": {"a": 3.834, "c": 18.836}, "sites": [["Zn", "3a", 0, 0, 0], ["Ga", "3a", 0, 0, 0.4972], ["P", "3a", 0, 0, 0.1242], ["S", "3a", 0, 0, 0.6218]], "relaxed_in": "r²SCAN", "starting_structure": "a calculated one from the Materials Project"}, "ground_state": {"method": "r²SCAN", "program": "dft", "energy_above_hull_meV_per_atom": 25, "magnetic_order": "none"}, "notes_on_the_results": {"notes": ["The zone's boundary is listed only where a wave doubles the cell. The softest mode there has 50% of its kinetic energy on Ga, 22% on Zn and 18% on P, and moves the atoms mostly perpendicular to c. Ga moves furthest."]}, "run_times": {"this_property": ["r²SCAN single point, 29 runs: from 8 s (4 atoms, 256 k-points) to 21 s (8 atoms, 128 k-points) on 4 vCPUs (AMD EPYC), summing to 7.6 min.", "r²SCAN single point, 29 runs (16 atoms, 64 k-points): 6 to 17 s each on 16 vCPUs (AMD EPYC), summing to 5.5 min.", "r²SCAN DFPT permittivity and Born charges with their ground state (4 atoms, 196 k-points, further k-points of its own for the field's response): 3 s on one H100 GPU.", "phonopy, phonon spectrum and thermal properties from given force constants (4 atoms): 2 s on 4 vCPUs (Intel Xeon).", "phonopy, phonon density of states from given force constants (4 atoms): 2 s on 4 vCPUs (Intel Xeon).", "phonopy, phonon dispersion from given force constants (4 atoms): 2 s on 4 vCPUs (Intel Xeon).", "Together these used 2.0 vCPU-hours and 3 s of an H100."]}}